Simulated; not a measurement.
{"material": "Ge/In₀.₄₃₇₅Al₀.₀₆₂₅Ga₀.₅P on GaAs(110)", "family": "junctions between semiconductors of different families", "design": {"substrate": "GaAs", "face": "110", "first": "Ge", "second": "In0.4375Al0.0625Ga0.5P"}, "junction": "Ge/In₀.₄₃₇₅Al₀.₀₆₂₅Ga₀.₅P on GaAs(110)", "substrate": "GaAs", "face": "110", "method": "VASP. Each layer is strained to the substrate's lattice and relaxed in r²SCAN+rVV10. Its band edges are HSE06's, plus the shift that spin–orbit coupling gives the valence edge in r²SCAN. A superlattice of the two, relaxed in r²SCAN, lines them up. An alloy's conduction edge is the centre of its lowest unfolded valley. Its valence edge comes from the centre of its cell's three top levels, split again by the standard three-band formula, with its parents' calculated splitting under this strain and the cell's own strength of spin–orbit coupling.", "check_against_measurements": {"summary": "Against 14 measured junctions between families, the barrier for holes missed by 0.38 eV on average and by up to 0.75. Ten have germanium or its tin alloy as one side, six of them from one laboratory, and all ten steps came out too large in size. Only two join a III–V to a II–VI, and both came out about 0.2 eV too small. The other two, with silicon and copper chloride, came out 0.6 eV too small, and silicon-rich layers were left out of these rules after that was seen. Ten were measured on (001), where the offset depends on the interface's make-up, and all were calculated on (110). Barriers for electrons missed by 0.34 on average, their changes were no better than predicting none, and the gaps weren't scored.", "properties": {"barrier for holes": {"bar": "missed, with values 0.38 eV off on average against a bar of 0.34, though its error in a change is 0.17 where predicting no change has 0.49", "least_change_taken_as_resolved": "0.65 eV"}}, "failed": {"barrier for electrons": "an error in a change of 0.34 eV, against a bar of 0.17 and 0.33 for predicting no change"}}, "limits": "The atoms are at rest and the interfaces abrupt. Each layer is taken as coherent and uniform, whether or not it could be grown so. This method's gaps are mostly too small, by up to about 0.3 eV in cubic III–V compounds, 0.5 in cubic II–VI ones and 0.9 in ZnO, so it can close a narrow gap that is really open. Real interfaces between families mix and dope each other, which is left out. Against the centre of the top levels in cells of 256 atoms, in r²SCAN without spin–orbit coupling, an alloy's valence edge was mostly within 0.04 eV, but up to 0.12 too low in alloys of very unlike anions, whose highest, partly localised level lay up to 0.18 above it. The small cell also mixes the valleys, so the conduction edge can lie 0.3 eV above the cell's lowest level, and is then uncertain by about 0.1.", "definition": "A barrier is the step in energy that a carrier meets in passing from the first layer into the second, as the mean of the superlattice's two interfaces. For electrons it is the second layer's conduction edge less the first's, and for holes the first layer's valence edge less the second's.", "barriers_eV": {"HSE06": {"electrons": 0.307, "holes": 0.951}, "HSE06 with spin–orbit coupling": {"electrons": 0.307, "holes": 1.027}}, "alignment_as_calculated": "of type I, with both carriers in the first layer, though its smaller barrier is near enough to zero for the method's error to change the type", "first_layer": {"material": "Ge", "cell": "four atoms", "unstrained_a_by_Vegards_law_A": 5.65, "mean_strain_in_plane_percent": 0.02, "strain_along_growth_axis_percent": 0.04, "mean_tensile_stress_in_plane_GPa": -0.0, "mean_bond_lengths_A": {"Ge–Ge": 2.447}, "band_gap_eV": {"HSE06": 0.806, "HSE06 with spin–orbit coupling": 0.711}, "HSE06_valleys_above_conduction_edge_eV": {"L": [0.0, 0.0, -0.0, -0.0], "Γ": [0.08], "Δ": [0.24, 0.24, 0.24], "X": [0.44, 0.44, 0.44]}, "r2SCAN_splitting_of_top_two_valence_bands_eV": 0.002, "structure_before_relaxing": {"cell_A": [[3.996, 0.0, 0.0], [0.0, 5.651, 0.0], [0.0, 0.0, 3.995]], "symbols": ["Ge", "Ge", "Ge", "Ge"], "positions_A": [[0.0, 0.0, 0.999], [0.0, 1.413, 2.996], [1.998, 2.826, 2.996], [1.998, 4.238, 0.999]]}, "structure_after_relaxing": {"cell_A": [[3.996, 0.0, 0.0], [0.0, 5.651, 0.0], [0.0, 0.0, 3.997]], "symbols": ["Ge", "Ge", "Ge", "Ge"], "positions_A": [[0.0, 0.0, 0.999], [-0.0, 1.413, 2.998], [1.998, 2.826, 2.998], [1.998, 4.238, 0.999]]}}, "second_layer": {"material": "In0.4375Al0.0625Ga0.5P", "cell": "one special quasirandom structure of 32 atoms", "unstrained_a_by_Vegards_law_A": 5.634, "mean_strain_in_plane_percent": 0.3, "strain_along_growth_axis_percent": -0.19, "mean_tensile_stress_in_plane_GPa": 0.6, "mean_bond_lengths_A": {"Al–P": 2.393, "Ga–P": 2.378, "In–P": 2.53}, "band_gap_eV": {"HSE06": 2.064, "HSE06 with spin–orbit coupling": 2.045}, "HSE06_valleys_above_conduction_edge_eV": {"Γ": [0.0], "X": [0.23, 0.23, 0.13], "Δ": [0.26, 0.25, 0.16], "L": [0.21, 0.23, 0.26, 0.28]}, "splitting_of_top_two_valence_bands_from_its_parents_under_this_strain_eV": 0.023, "small_cells_own_highest_level_above_the_valence_edge_eV": 0.015, "structure_before_relaxing": {"cell_A": [[7.992, 0.0, 0.0], [0.0, 11.302, 0.0], [0.0, 0.0, 7.953]], "symbols": ["In", "P", "In", "P", "Al", "P", "In", "P", "In", "P", "Ga", "P", "Ga", "P", "In", "P", "In", "P", "Ga", "P", "Ga", "P", "In", "P", "Ga", "P", "Ga", "P", "Ga", "P", "Ga", "P"], "positions_A": [[0.0, 0.0, 0.994], [0.0, 1.413, 2.982], [1.998, 2.826, 2.982], [1.998, 4.238, 0.994], [0.0, 0.0, 4.971], [0.0, 1.413, 6.959], [1.998, 2.826, 6.959], [1.998, 4.238, 4.971], [0.0, 5.651, 0.994], [0.0, 7.064, 2.982], [1.998, 8.476, 2.982], [1.998, 9.889, 0.994], [0.0, 5.651, 4.971], [0.0, 7.064, 6.959], [1.998, 8.476, 6.959], [1.998, 9.889, 4.971], [3.996, 0.0, 0.994], [3.996, 1.413, 2.982], [5.994, 2.826, 2.982], [5.994, 4.238, 0.994], [3.996, 0.0, 4.971], [3.996, 1.413, 6.959], [5.994, 2.826, 6.959], [5.994, 4.238, 4.971], [3.996, 5.651, 0.994], [3.996, 7.064, 2.982], [5.994, 8.476, 2.982], [5.994, 9.889, 0.994], [3.996, 5.651, 4.971], [3.996, 7.064, 6.959], [5.994, 8.476, 6.959], [5.994, 9.889, 4.971]]}, "structure_after_relaxing": {"cell_A": [[7.992, 0.0, 0.0], [0.0, 11.302, 0.0], [0.0, 0.0, 7.953]], "symbols": ["In", "P", "In", "P", "Al", "P", "In", "P", "In", "P", "Ga", "P", "Ga", "P", "In", "P", "In", "P", "Ga", "P", "Ga", "P", "In", "P", "Ga", "P", "Ga", "P", "Ga", "P", "Ga", "P"], "positions_A": [[-0.039, -0.054, 1.033], [-0.113, 1.444, 3.082], [2.011, 2.854, 3.032], [2.101, 4.333, 0.991], [-0.034, -0.042, 4.935], [0.001, 1.321, 6.863], [2.015, 2.852, 6.903], [1.991, 4.469, 4.968], [-0.031, 5.699, 1.029], [0.001, 7.173, 3.088], [2.017, 8.456, 3.036], [1.996, 9.773, 1.101], [-0.039, 5.717, 4.935], [-0.107, 7.067, 6.853], [2.019, 8.448, 6.901], [2.009, 9.975, 4.857], [4.032, -0.059, 1.034], [4.102, 1.417, 3.093], [5.973, 2.856, 3.037], [5.9, 4.216, 1.101], [4.032, -0.054, 4.936], [3.995, 1.295, 6.855], [5.977, 2.847, 6.911], [5.992, 4.352, 4.867], [4.037, 5.691, 1.031], [4.0, 7.089, 3.0], [5.979, 8.446, 3.025], [5.993, 9.664, 0.988], [4.027, 5.706, 4.941], [4.104, 6.983, 6.95], [5.974, 8.435, 6.904], [5.982, 9.861, 4.964]]}}, "superlattice_before_relaxing": {"cell_A": [[7.992, 0.0, 0.0], [0.0, 11.302, 0.0], [0.0, 0.0, 31.893]], "symbols": ["Ge", "Ge", "Ge", "Ge", "Ge", "Ge", "Ge", "Ge", "Ge", "Ge", "Ge", "Ge", "Ge", "Ge", "Ge", "Ge", "Ge", "Ge", "Ge", "Ge", "Ge", "Ge", "Ge", "Ge", "Ge", "Ge", "Ge", "Ge", "Ge", "Ge", "Ge", "Ge", "Ge", "Ge", "Ge", "Ge", "Ge", "Ge", "Ge", "Ge", "Ge", "Ge", "Ge", "Ge", "Ge", "Ge", "Ge", "Ge", "Ge", "Ge", "Ge", "Ge", "Ge", "Ge", "Ge", "Ge", "Ge", "Ge", "Ge", "Ge", "Ge", "Ge", "Ge", "Ge", "In", "P", "In", "P", "Al", "P", "In", "P", "In", "P", "Ga", "P", "Ga", "P", "In", "P", "In", "P", "Ga", "P", "Ga", "P", "In", "P", "Ga", "P", "Ga", "P", "Ga", "P", "Ga", "P", "In", "P", "In", "P", "Al", "P", "In", "P", "In", "P", "Ga", "P", "Ga", "P", "In", "P", "In", "P", "Ga", "P", "Ga", "P", "In", "P", "Ga", "P", "Ga", "P", "Ga", "P", "Ga", "P"], "positions_A": [[0.0, 0.0, 0.999], [0.0, 1.413, 2.998], [1.998, 2.826, 2.998], [1.998, 4.238, 0.999], [0.0, 0.0, 4.996], [0.0, 1.413, 6.994], [1.998, 2.826, 6.994], [1.998, 4.238, 4.996], [0.0, 0.0, 8.993], [0.0, 1.413, 10.991], [1.998, 2.826, 10.991], [1.998, 4.238, 8.993], [0.0, 0.0, 12.99], [0.0, 1.413, 14.988], [1.998, 2.826, 14.988], [1.998, 4.238, 12.99], [0.0, 5.651, 0.999], [0.0, 7.064, 2.998], [1.998, 8.477, 2.998], [1.998, 9.889, 0.999], [0.0, 5.651, 4.996], [0.0, 7.064, 6.994], [1.998, 8.477, 6.994], [1.998, 9.889, 4.996], [0.0, 5.651, 8.993], [0.0, 7.064, 10.991], [1.998, 8.477, 10.991], [1.998, 9.889, 8.993], [0.0, 5.651, 12.99], [0.0, 7.064, 14.988], [1.998, 8.477, 14.988], [1.998, 9.889, 12.99], [3.996, 0.0, 0.999], [3.996, 1.413, 2.998], [5.994, 2.826, 2.998], [5.994, 4.238, 0.999], [3.996, 0.0, 4.996], [3.996, 1.413, 6.994], [5.994, 2.826, 6.994], [5.994, 4.238, 4.996], [3.996, 0.0, 8.993], [3.996, 1.413, 10.991], [5.994, 2.826, 10.991], [5.994, 4.238, 8.993], [3.996, 0.0, 12.99], [3.996, 1.413, 14.988], [5.994, 2.826, 14.988], [5.994, 4.238, 12.99], [3.996, 5.651, 0.999], [3.996, 7.064, 2.998], [5.994, 8.477, 2.998], [5.994, 9.889, 0.999], [3.996, 5.651, 4.996], [3.996, 7.064, 6.994], [5.994, 8.477, 6.994], [5.994, 9.889, 4.996], [3.996, 5.651, 8.993], [3.996, 7.064, 10.991], [5.994, 8.477, 10.991], [5.994, 9.889, 8.993], [3.996, 5.651, 12.99], [3.996, 7.064, 14.988], [5.994, 8.477, 14.988], [5.994, 9.889, 12.99], [7.953, 11.248, 17.02], [7.879, 1.444, 19.069], [2.011, 2.854, 19.02], [2.101, 4.333, 16.978], [7.958, 11.26, 20.922], [0.001, 1.321, 22.85], [2.015, 2.852, 22.89], [1.991, 4.469, 20.955], [7.961, 5.699, 17.016], [0.001, 7.173, 19.076], [2.017, 8.456, 19.023], [1.996, 9.773, 17.088], [7.953, 5.717, 20.922], [7.885, 7.067, 22.84], [2.019, 8.448, 22.889], [2.009, 9.975, 20.845], [4.032, 11.243, 17.021], [4.102, 1.417, 19.081], [5.973, 2.856, 19.025], [5.9, 4.216, 17.089], [4.032, 11.248, 20.923], [3.995, 1.295, 22.842], [5.977, 2.847, 22.899], [5.992, 4.352, 20.854], [4.037, 5.691, 17.019], [4.0, 7.089, 18.987], [5.979, 8.446, 19.013], [5.993, 9.664, 16.976], [4.027, 5.706, 20.929], [4.104, 6.983, 22.937], [5.974, 8.435, 22.891], [5.982, 9.861, 20.951], [7.953, 11.248, 24.973], [7.879, 1.444, 27.022], [2.011, 2.854, 26.972], [2.101, 4.333, 24.931], [7.958, 11.26, 28.875], [0.001, 1.321, 30.803], [2.015, 2.852, 30.843], [1.991, 4.469, 28.908], [7.961, 5.699, 24.969], [0.001, 7.173, 27.028], [2.017, 8.456, 26.976], [1.996, 9.773, 25.041], [7.953, 5.717, 28.875], [7.885, 7.067, 30.793], [2.019, 8.448, 30.841], [2.009, 9.975, 28.798], [4.032, 11.243, 24.974], [4.102, 1.417, 27.033], [5.973, 2.856, 26.977], [5.9, 4.216, 25.042], [4.032, 11.248, 28.876], [3.995, 1.295, 30.795], [5.977, 2.847, 30.851], [5.992, 4.352, 28.807], [4.037, 5.691, 24.971], [4.0, 7.089, 26.94], [5.979, 8.446, 26.965], [5.993, 9.664, 24.928], [4.027, 5.706, 28.881], [4.104, 6.983, 30.89], [5.974, 8.435, 30.844], [5.982, 9.861, 28.904]]}, "superlattice_after_relaxing": {"cell_A": [[7.992, 0.0, 0.0], [0.0, 11.302, 0.0], [0.0, 0.0, 31.893]], "symbols": ["Ge", "Ge", "Ge", "Ge", "Ge", "Ge", "Ge", "Ge", "Ge", "Ge", "Ge", "Ge", "Ge", "Ge", "Ge", "Ge", "Ge", "Ge", "Ge", "Ge", "Ge", "Ge", "Ge", "Ge", "Ge", "Ge", "Ge", "Ge", "Ge", "Ge", "Ge", "Ge", "Ge", "Ge", "Ge", "Ge", "Ge", "Ge", "Ge", "Ge", "Ge", "Ge", "Ge", "Ge", "Ge", "Ge", "Ge", "Ge", "Ge", "Ge", "Ge", "Ge", "Ge", "Ge", "Ge", "Ge", "Ge", "Ge", "Ge", "Ge", "Ge", "Ge", "Ge", "Ge", "In", "P", "In", "P", "Al", "P", "In", "P", "In", "P", "Ga", "P", "Ga", "P", "In", "P", "In", "P", "Ga", "P", "Ga", "P", "In", "P", "Ga", "P", "Ga", "P", "Ga", "P", "Ga", "P", "In", "P", "In", "P", "Al", "P", "In", "P", "In", "P", "Ga", "P", "Ga", "P", "In", "P", "In", "P", "Ga", "P", "Ga", "P", "In", "P", "Ga", "P", "Ga", "P", "Ga", "P", "Ga", "P"], "positions_A": [[-0.022, 0.039, 0.989], [-0.011, 1.552, 2.942], [1.996, 2.97, 3.006], [1.995, 4.359, 1.009], [-0.001, 0.141, 4.96], [-0.003, 1.547, 6.972], [1.996, 2.959, 7.011], [1.994, 4.358, 5.013], [-0.003, 0.128, 8.97], [0.001, 1.529, 10.974], [1.995, 2.951, 10.993], [1.995, 4.377, 9.004], [0.004, 0.147, 12.995], [0.004, 1.545, 14.997], [2.02, 2.937, 14.951], [2.001, 4.383, 12.978], [-0.021, 5.751, 0.995], [-0.005, 7.208, 2.973], [1.996, 8.612, 3.036], [1.996, 9.974, 1.031], [-0.0, 5.777, 4.966], [-0.002, 7.197, 6.963], [1.996, 8.61, 7.017], [1.996, 10.025, 5.023], [-0.003, 5.79, 8.965], [-0.001, 7.203, 10.958], [1.995, 8.617, 11.028], [1.997, 10.021, 9.017], [0.001, 5.787, 12.938], [-0.004, 7.152, 14.94], [2.022, 8.51, 15.0], [2.008, 10.025, 13.046], [4.012, 0.041, 0.992], [4.0, 1.552, 2.945], [5.989, 2.969, 3.031], [5.992, 4.325, 1.02], [3.991, 0.14, 4.958], [3.994, 1.547, 6.967], [5.991, 2.961, 7.021], [5.991, 4.369, 5.026], [3.995, 0.13, 8.962], [3.995, 1.543, 10.954], [5.997, 2.949, 11.021], [5.994, 4.372, 9.022], [3.995, 0.145, 12.95], [3.995, 1.506, 14.958], [5.975, 2.931, 15.0], [5.993, 4.383, 13.015], [4.012, 5.751, 0.974], [3.995, 7.205, 2.965], [5.99, 8.614, 2.998], [5.989, 9.894, 0.923], [3.99, 5.776, 4.967], [3.993, 7.194, 6.974], [5.991, 8.611, 6.991], [5.99, 10.031, 4.991], [3.996, 5.791, 8.988], [3.997, 7.208, 10.99], [5.996, 8.62, 11.02], [5.992, 10.018, 9.001], [3.997, 5.789, 12.981], [4.009, 7.068, 15.058], [5.977, 8.516, 14.985], [5.987, 10.036, 13.037], [7.976, 11.212, 17.018], [7.881, 1.315, 19.126], [2.01, 2.707, 19.005], [2.093, 4.182, 16.938], [7.96, 11.124, 20.952], [0.004, 1.189, 22.872], [2.017, 2.722, 22.873], [1.994, 4.341, 20.932], [7.97, 5.6, 17.008], [0.002, 7.035, 19.097], [2.015, 8.319, 18.99], [1.998, 9.668, 17.041], [7.956, 5.59, 20.944], [7.888, 6.932, 22.866], [2.019, 8.32, 22.867], [2.009, 9.844, 20.816], [4.013, 11.208, 17.006], [4.099, 1.285, 19.128], [5.972, 2.713, 19.002], [5.902, 4.102, 17.053], [4.035, 11.111, 20.954], [3.996, 1.162, 22.868], [5.98, 2.715, 22.874], [5.992, 4.227, 20.828], [4.018, 5.586, 17.032], [3.998, 6.952, 19.015], [5.981, 8.31, 19.027], [5.996, 9.641, 17.05], [4.027, 5.582, 20.949], [4.105, 6.856, 22.95], [5.979, 8.304, 22.899], [5.985, 9.726, 20.964], [7.957, 11.125, 24.999], [7.882, 1.328, 27.049], [2.016, 2.732, 26.972], [2.104, 4.197, 24.921], [7.962, 11.11, 28.872], [-0.0, 1.165, 30.819], [1.994, 2.739, 30.883], [1.995, 4.334, 28.916], [7.965, 5.562, 24.996], [0.004, 7.037, 27.063], [2.019, 8.32, 26.947], [1.997, 9.644, 25.019], [7.956, 5.582, 28.923], [7.892, 6.956, 30.862], [1.996, 8.417, 30.85], [2.007, 9.846, 28.746], [4.033, 11.118, 25.007], [4.106, 1.294, 27.074], [5.974, 2.736, 26.962], [5.901, 4.082, 25.02], [4.036, 11.102, 28.907], [3.996, 1.18, 30.834], [5.997, 2.74, 30.853], [5.994, 4.221, 28.79], [4.038, 5.557, 24.971], [4.002, 6.954, 26.931], [5.981, 8.309, 26.944], [5.997, 9.541, 24.926], [4.028, 5.576, 28.874], [4.091, 6.958, 30.826], [5.991, 8.395, 30.855], [5.993, 9.724, 28.861]]}, "run_times": ["r²SCAN+rVV10 relaxation of a strained layer in VASP, 2 runs (4 to 32 atoms): 121 to 2,004 s each on 16 vCPUs (AMD EPYC).", "r²SCAN and HSE06 levels of a strained layer in VASP, 2 runs (4 to 32 atoms): 413 to 1,322 s each on 16 vCPUs (AMD EPYC).", "r²SCAN levels of a strained layer, without and with spin–orbit coupling, in VASP, 2 runs (4 to 32 atoms): 45 to 1,317 s each on 16 vCPUs (AMD EPYC).", "r²SCAN relaxation of the superlattice in VASP (128 atoms): 2,293 s on 60 vCPUs (AMD EPYC)."]}